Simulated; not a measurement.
{"formula": "CeMgPd2As2", "space_group": "P-3m1", "property": "magnetic ground state among collinear orders", "method": {"name": "r²SCAN", "program": "dft", "known_error": "On compounds of Ce, Yb and the actinides in our tests, it told rightly whether a magnet has a net moment or is an antiferromagnet in 29 of 41, and gave moments to 30 of 43 that have no magnetic order. Its competing phases and elements may have used any of our builds. Put on one zero, their energies agreed within 0.13 meV per atom in nine of ten, but about one magnetic run in fifty ended in another state."}, "notes": ["The moments are spins alone, and a site's is that within a sphere whose radius is about 0.4 of its atom's shortest bond.", "r²SCAN leaves the 4f electron of trivalent Ce at the Fermi level, which can make an insulator a metal. A partly filled 4f shell has several states in r²SCAN, and a calculation can end in one that is up to 0.1 eV per atom above the lowest.", "r²SCAN can give a metal moments that are too large, or that the real one lacks, and can choose the wrong order.", "The moment on Ce is the spin alone, without the orbital moment, which opposes the spin and is usually larger."], "caution": "Some of these results are doubtful; see the notes after them.", "structure": {"cell": {"a": 4.301, "c": 7.057}, "sites": [["Ce", "1a", 0, 0, 0], ["Mg", "1b", 0, 0, 0.5], ["Pd", "2d", "1/3", "2/3", 0.3274], ["As", "2d", "1/3", "2/3", 0.7501]], "relaxed_in": "r²SCAN", "starting_structure": "a calculated one from the Alexandria database"}, "values": {"magnetic_order": "antiferromagnetic", "kind_of_order_is_decided_in_this_method": true, "net_moment_μB_per_formula_unit": 0.0, "site_moments_μB": {"Ce": [0.83, -0.83]}, "list_of_orders": [{"order": "the ground state's order (spins opposed in 2/3 of the Ce–Ce pairs at 4.30 Å, none at 7.06 Å and 2/3 at 7.45 Å)", "energy_meV_per_magnetic_atom": -19.1}, {"order": "spins opposed in 2/3 of the Ce–Ce pairs at 4.30 Å, none at 7.06 Å and 1/3 at 7.45 Å", "energy_meV_per_magnetic_atom": -18.1}, {"order": "spins opposed in 2/3 of the Ce–Ce pairs at 4.30 Å, all at 7.06 Å and 1/3 at 7.45 Å", "energy_meV_per_magnetic_atom": -16.4}, {"order": "spins opposed in 2/3 of the Ce–Ce pairs at 4.30 Å, all at 7.06 Å and 2/3 at 7.45 Å", "energy_meV_per_magnetic_atom": -14.9}, {"order": "parallel spins", "energy_meV_per_magnetic_atom": 0}]}, "ground_state": {"method": "r²SCAN", "program": "dft", "energy_above_hull_meV_per_atom": 0}, "notes_on_the_results": {"notes": ["By their coarse meshes of k-points, the list's energies can be several meV off.", "Spins are opposed in 2/3 of the Ce–Ce pairs at 4.30 Å. The spins form alternating (100) layers, 3.7 Å apart.", "This is the lowest state found from seven collinear starts. The list's distances and energies, per Ce, are from rougher runs with fewer k-points, on the structure relaxed from parallel spins. With the full k-points, and relaxed only where that promised a gain, this state lies 18.0 meV per Ce below parallel spins. Relaxing this order promised next to no gain, so its structure is the one to which the parallel start relaxed. The list leaves out further states, from −10.4 up."]}}